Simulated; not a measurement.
{"formula": "Hf3TiSi4", "space_group": "Pm", "property": "orbital make-up of the electronic states", "method": {"name": "r²SCAN, with Löwdin's projections of the states", "program": "our DFT code", "known_error": "In our tests on 61 crystals, our DFT code and VASP agreed within 0.05 eV on a centre and 1 point on a share nine times in ten, but another choice of orbitals often changes a share by 10 to 60% of itself, and typically moves a centre by 0.1 eV, or by 0.3 for an early metal's d and 0.7 for a metal's p."}, "notes": ["Our DFT code projects the states on free atoms' orbitals, made orthogonal by Löwdin's method, and our own script averages over energy, so counts and shares are approximate.", "A shell's centre is the mean energy of the middle 80% of its filled states, over all its element's atoms, and its marks are the means around their 10% and 90% points. Its count includes its share of the bonds, so a formally empty shell has one too.", "Energies are from the Fermi level, and states are counted down to −17 eV. A shell may have gaps between its marks, so its centre is a mean and needn't be a level. Weight in a distant band can pull a mark far out, and the centre too.", "Densities of states are of both spins, and are converged to about 5%, except beside narrow peaks and in dips. Those at the Fermi level are averaged over about 0.1 eV, so beside a steep edge they take in its tail.", "The rest of the states lies in shells that aren't named, such as most elements' outer s, or in no orbital, as between the atoms. Most metals' empty p shells aren't projected on, so their neighbours' counts and shares take in part of that weight.", "These states are calculated without spin–orbit coupling, which would split Hf 5d."], "values": {"filled_shells": {"Hf 5d": {"electrons_per_atom": 3.4, "centre_eV": -2.77, "lower_mark_eV": -7.4, "upper_mark_eV": -0.7}, "Ti 3d": {"electrons_per_atom": 3.0, "centre_eV": -1.95, "lower_mark_eV": -5.3, "upper_mark_eV": -0.5}, "Si 3p": {"electrons_per_atom": 2.9, "centre_eV": -4.11, "lower_mark_eV": -8.1, "upper_mark_eV": -1.8}}, "states_at_the_fermi_level_per_eV_per_atom": 0.21, "mean_states_per_eV_per_atom_in_ranges_from_the_fermi_level": {"−1.5 to 0 eV": 0.44, "−0.3 to 0 eV": 0.22, "0 to 0.3 eV": 0.26, "0 to 1.5 eV": 0.49}, "shares_at_the_fermi_level_percent": {"Hf 5d": 51, "Ti 3d": 29, "Si 3p": 12, "the rest": 7}, "states_at_the_fermi_level_per_eV_per_atom_of_its_element": {"Hf 5d": 0.29, "Ti 3d": 0.48, "Si 3p": 0.051}}, "structure": {"cell": {"a": 5.18, "b": 3.734, "c": 6.791, "beta": 90.43}, "sites": [["Hf", "1a", 0, 0, 0], ["Hf", "1a", 0.2456, 0, 0.4992], ["Hf", "1b", 0.499, 0.5, 0.8507], ["Ti", "1b", 0.7484, 0.5, 0.3504], ["Si", "1a", 0.5194, 0, 0.1404], ["Si", "1a", 0.7334, 0, 0.6218], ["Si", "1b", 0.0082, 0.5, 0.7144], ["Si", "1b", 0.2336, 0.5, 0.2207]], "relaxed_in": "r²SCAN", "starting_structure": "a calculated one from the Open Quantum Materials Database"}, "ground_state": {"method": "r²SCAN", "program": "our DFT code", "energy_above_hull_meV_per_atom": 15, "magnetic_order": "none"}, "notes_on_the_results": {"notes": ["Within 1.5 eV of the Fermi level the density of states, per eV and atom and averaged over about 0.1 eV, is highest (0.73) at the upper end of that range. Within 1.5 eV of the Fermi level it is lowest (0.18) at −0.05 eV."]}, "run_times": {"this_property": ["Our DFT code, r²SCAN single point with density of states (8 atoms, 420 k-points, 2,340-point k-mesh for the density of states): 65 s on 16 vCPUs (AMD EPYC)."]}}